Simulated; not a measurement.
{"formula": "HoOF", "space_group": "R-3m", "property": "lattice thermal conductivity", "of": {"temperature_K": 600}, "method": {"name": "the phonons' Boltzmann equation with three-phonon, four-phonon and isotope scattering, and wave-like tunnelling between branches, on forces from r²SCAN", "program": "Our DFT code, phono3py 4.13 and FourPhonon 1.3, with our own scripts for the force constants", "known_error": "In our test of r²SCAN near 300 K on 7 crystals with such strongly damped phonons, it was typically a factor of 1.4 from the measured value, and mostly too low."}, "notes": ["The crystal is taken as perfectly ordered, and any mixing of its elements on one kind of site, as in a solid solution, would usually lower the conductivity, and greatly if their masses differ widely.", "The conductivity is a mean over directions, for the perfect lattice as it is at 0 K, whether or not that survives to this temperature.", "The force constants were fitted to the forces in 124 randomly displaced supercells, with Born charges found by perturbation theory in our DFT code with r²SCAN.", "The strongest bonds set the cubic forces' share, which says little of a loosely held atom.", "The carriers' medians are weighted by the heat that each mode carries, and that of the free path needn't be the product of the other two. These medians follow whichever modes still carry the heat, so more scattering can raise them.", "Branches are counted from the lowest at each wavevector.", "The phonons' mesh has 2,025 wavevectors, and a listed mode's share of the heat is that of all its equivalent wavevectors together. The modes nearest Γ also stand for the longer waves that the mesh misses, so their shares, and those of the lowest frequencies, depend on the mesh.", "Tunnelling between branches is in the conductivity, and is left out of the shares of the heat and of the medians.", "The grains' walls are taken to scatter every phonon. The values by axis within one grain have the bulk crystal's tunnelling.", "The 4f levels of Ho, which scatter phonons and hold heat in a real crystal, are left out.", "Wavevectors q are in the reciprocal axes of the conventional cell.", "Our tests of these vibrations against measurement had no crystal with a partly filled 4f shell in the core.", "The remaining notes are on the crystal's structure and ground state.", "Ho is calculated as trivalent, with its 4f electrons held in the core, so their moment and levels are left out. Its PAW file is pslibrary's, regenerated with an added f projector that was set by agreement with VASP.", "The gap in r²SCAN is usually too narrow, but the 4f levels that are left out, above all Pr's and Tb's, can really lie inside a wide gap, and make the real one narrower still."], "caution": "Some of these results are doubtful; see the notes after them.", "structure": {"cell": {"a": 3.765, "c": 18.729}, "sites": [["Ho", "6c", 0, 0, 0.2416], ["O", "6c", 0, 0, 0.1212], ["F", "6c", 0, 0, 0.3695]], "relaxed_in": "r²SCAN", "starting_structure": "a calculated one from the Materials Project"}, "values": {"conductivity_W_per_m_K": 3.4, "conductivity_by_axis_W_per_m_K": {"a": 3.8, "b": 3.8, "c": 2.6}, "isotopically_pure_conductivity_W_per_m_K": 3.4, "conductivity_in_100_nm_grains_W_per_m_K": 2.8, "conductivity_by_axis_within_one_100_nm_grain_W_per_m_K": {"a": 3.1, "b": 3.1, "c": 2.2}, "frequency_below_which_heat_is_carried_in_100_nm_grains_cm-1": {"50%": 85, "90%": 274}, "percent_of_heat_by_the_lowest_three_branches_in_100_nm_grains": 64, "lattice_thermal_diffusivity_mm2_per_s": 1.1, "isochoric_heat_capacity_MJ_per_m3_K": 3.08, "heat_carriers": {"median_free_path_nm": 9.2, "median_speed_km_per_s": 2.8, "median_lifetime_ps": 3.3, "percent_of_heat_capacity_that_carries_half_the_heat": 1.3}, "frequency_below_which_heat_is_carried_cm-1": {"50%": 71, "90%": 215}, "percent_of_heat_by_frequency_cm-1": {"0 to 50": 36, "50 to 100": 29, "100 to 150": 17, "150 to 200": 8, "200 to 250": 2, "250 to 300": 1, "300 to 350": 3, "over 350": 5}, "percent_of_heat_by_branch": {"1": 22, "2": 25, "3": 23, "4": 7, "5": 8, "6": 3, "7 to 18": 12}, "modes_that_carry_the_most_heat": [{"branch": 3, "at": "q = (1/15, 0, 0)", "equivalent_wavevectors": 6, "frequency_cm-1": 37, "speed_km_per_s": 5.5, "lifetime_ps": 20, "percent_of_heat": 6.4}, {"branch": 1, "at": "q = (1/15, 0, 0)", "equivalent_wavevectors": 6, "frequency_cm-1": 20, "speed_km_per_s": 3.0, "lifetime_ps": 42, "percent_of_heat": 4.0}, {"branch": 2, "at": "q = (1/15, 0, 0)", "equivalent_wavevectors": 6, "frequency_cm-1": 21, "speed_km_per_s": 3.3, "lifetime_ps": 25, "percent_of_heat": 2.8}, {"branch": 3, "at": "q = (1/15, 0, 1/3)", "equivalent_wavevectors": 6, "frequency_cm-1": 52, "speed_km_per_s": 5.6, "lifetime_ps": 9.8, "percent_of_heat": 2.6}, {"branch": 2, "at": "q = (0, 1/15, 1/3)", "equivalent_wavevectors": 6, "frequency_cm-1": 31, "speed_km_per_s": 3.2, "lifetime_ps": 22, "percent_of_heat": 2.0}, {"branch": 1, "at": "q = (0, 1/15, 1/3)", "equivalent_wavevectors": 6, "frequency_cm-1": 26, "speed_km_per_s": 3.1, "lifetime_ps": 20, "percent_of_heat": 1.7}, {"branch": 2, "at": "q = (1/15, 1/15, 1/3)", "equivalent_wavevectors": 12, "frequency_cm-1": 40, "speed_km_per_s": 3.3, "lifetime_ps": 10, "percent_of_heat": 1.6}, {"branch": 3, "at": "q = (0, 1/15, 1/3)", "equivalent_wavevectors": 6, "frequency_cm-1": 46, "speed_km_per_s": 4.9, "lifetime_ps": 7.8, "percent_of_heat": 1.6}], "heat_capacity_weighted_anharmonic_linewidth_percent_of_frequency": 6.3, "cubic_forces_at_classical_thermal_displacements_percent_of_harmonic": 21, "four_phonon_percent_of_heat_carrying_phonons_scattering": 10, "tunnelling_percent_of_conductivity": 14}, "ground_state": {"method": "r²SCAN", "program": "our DFT code", "energy_above_hull_meV_per_atom": 0, "magnetic_order_without_4f_moments": "none"}, "notes_on_the_results": {"notes": ["The conductivity would be 10% higher without four-phonon scattering, and unchanged in the relaxation-time approximation.", "Our own correction for the longest sound waves, which phono3py's mesh samples poorly, gives 10% of the conductivity.", "Tunnelling isn't calculated again for the mean values without four-phonon scattering, with one isotope of each element and in grains, but is held at 0.49 W/(m K).", "By the fitted force constants, the lowest optical mode at Γ is 104 cm⁻¹, moving the atoms mostly perpendicular to c, with 97% of its kinetic energy on Ho; and the lowest mode of the waves that double the cell, at q = (0, 0, 3/2), is 61 cm⁻¹, moving the atoms mostly perpendicular to c, with 92% of its kinetic energy on Ho.", "At 600 K its phonons are strongly damped. Heat then also shifts their frequencies, which is left out, and can change the value by a third or more.", "A separate calculation of its harmonic spectrum, by frozen waves, found no imaginary mode at its own wavevectors.", "The remaining notes are on the crystal's structure and ground state.", "Only estimates put some other structures of this formula higher, so one may still be lower. They rest on stored DFT results in VASP's r²SCAN, shifted by a fit to the scale of our DFT code's r²SCAN. Only the shift depends on structures that a learned potential relaxed."]}, "run_times": {"this_property": ["Drawing of randomly displaced supercells: 1 s on 4 vCPUs (AMD EPYC).", "Our DFT code, r²SCAN single point, 127 runs: from 3 s (18 atoms, 2×2×2 k-mesh) to 35 s (24 atoms, 16 k-points) on 4 vCPUs, summing to 26 min.", "Our DFT code, r²SCAN single point (30 atoms, 16 k-points): 7 s on 16 vCPUs (AMD EPYC).", "Our DFT code, r²SCAN DFPT permittivity and Born charges with their ground state (6 atoms, 108 k-points): 11 s on 16 vCPUs (Intel Xeon).", "phono3py and FourPhonon, phonon Boltzmann transport with three-phonon scattering and randomly sampled four-phonon processes, after a fit of force constants to given forces (6 atoms, 2,025 three-phonon q-points): 2.2 min on 16 vCPUs (AMD EPYC).", "Together these used 2.4 vCPU-hours."]}}